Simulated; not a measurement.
{"formula": "Ba2MgIn", "space_group": "Fm-3m", "property": "optical response and colour of a metal", "method": {"name": "r²SCAN", "program": "dft", "known_error": "In our tests on 21 metals, its reflectance near 633 nm missed the measured one by 4 percentage points in the median, but by 19 to 28 in copper, TiN and AuAl₂, and in an earlier test by 38 in VN."}, "notes": ["The spectrum is that of independent particles, without local fields or spin–orbit coupling. The free electrons' damping isn't calculated, but taken as 0.1 eV. The transitions between bands are smeared by 0.1 eV, and their lifetimes, which would smooth peaks and dips, are left out.", "A reflectance is a flat surface's at normal incidence, and the colour is that of its mirror reflection in daylight. They and ε are means over polarisations. The film is free-standing and has that mean ε, and the sunlight is AM1.5G. The sphere is far smaller than the wavelength, and a value for a range is a mean over photon energy.", "The lowest plasmon is taken as the first energy at which ε₁ rises through zero with an ε₂ under 2, or under 5 if that zero is sharp. The strongest peak of energy loss can lie far higher. Over 8 eV ε₁ often grazes zero, so the plasmon can be many eV wide, and another zero could have counted. Its energy hasn't been tested against measurement."], "caution": "The crystal's structure or ground state is in some doubt; see the notes after the results.", "structure": {"cell": {"a": 8.598}, "sites": [["Ba", "8c", 0.25, 0.25, 0.25], ["Mg", "4a", 0, 0, 0], ["In", "4b", 0.5, 0.5, 0.5]], "relaxed_in": "r²SCAN", "starting_structure": "a calculated one from the Materials Project"}, "values": {"unscreened_plasma_energy_of_free_electrons_eV": 3.67, "lowest_plasmon_eV": 9.04, "interband_onset_eV": null, "reflectance_percent": {"450 nm": 65, "550 nm": 64, "633 nm": 62, "650 nm": 60}, "permittivity_at_633_nm": {"ε1": -7.4, "ε2": 20}, "interband_ε2": {"0.5 eV": 27, "0.75 eV": 46, "1 eV": 18, "1.25 eV": 15, "1.5 eV": 16, "2 eV": 18, "3 eV": 4.2, "5 eV": 3.2}, "plasmonic_quality_−ε1/ε2_at_633_nm": 0.37, "colour_CIELAB": {"L*": 84, "a*": -3, "b*": 2, "C*": 3}, "sunlight_absorbed_by_an_opaque_piece_percent": 41, "daylight_through_a_10_nm_film_percent": 31, "absorption_of_a_small_sphere_in_water_um2_per_um3": {"400 to 700 nm": 32, "700 to 1350 nm": 7.8}, "mean_interband_ε2_from_800_to_2500_nm": 26}, "ground_state": {"method": "r²SCAN", "program": "dft", "energy_above_hull_meV_per_atom": 70, "magnetic_order": "none"}, "notes_on_the_results": {"notes": ["The mean ε₁ first rises through zero at 0.54 eV, but with an ε₂ of 41 that is too damped to count as a plasmon. The lowest zero that is sharp, or has little loss, is the plasmon at 9.04 eV.", "Up to 8 eV, the mean ε₂ of the transitions between bands has local peaks of 55 at 0.7 eV, 22 at 1.8 eV, 6.5 at 3.3 eV and 1.9 at 6.7 eV. It is already over 1 at 0.3 eV, the lowest energy that is looked at, so no onset is given. A clear window, in which it stays under 1 just above the plasmon, is looked for only where the plasmon lies under 5 eV.", "Between 0.5 and 5 eV, a small sphere of it in water absorbs with its most prominent peak at 4.66 eV, where its cross-section for each volume is 145 μm² per μm³ and ε is −2.4 + 3.0i. The sphere's plasmon needs ε₁ near −3.5 and a small ε₂.", "The remaining notes are on the crystal's structure and ground state.", "The crystal lies 70 meV per atom above another structure of this formula, one from Alexandria in space group Cmcm."]}, "run_times": {"this_property": ["r²SCAN single point with independent-particle optics (4 atoms, 7×7×7 k-mesh, 75 bands, k·p interpolation between the k-points): 22 s on 4 vCPUs (AMD EPYC)."]}}